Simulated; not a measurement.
{"formula": "GeSe", "space_group": "I4/m", "property": "Bader charges", "method": {"name": "r²SCAN+rVV10, with Bader's analysis of the density", "program": "our DFT code", "known_error": "In our tests on over 100 crystals, our DFT code's and VASP's mean charges of an element differed by 0.01 e in the median, and by about 0.3 e at most, in perchlorates, where our DFT code's match a calculation with all the electrons."}, "notes": ["A Bader charge is not an oxidation state: in a salt it's usually smaller, and in an alloy it also counts how the atoms share the space.", "Our own script averages the atoms' charges, and gives any maximum of the density on a bond between two like atoms of a non-metal or metalloid to those atoms."], "caution": "The crystal's structure or ground state is in some doubt; see the notes after the results.", "values": {"mean_charges_e": {"Ge": 0.7, "Se": -0.7}, "mean_basin_volumes_Å3": {"Ge": 21.8, "Se": 28.9}}, "structure": {"cell": {"a": 8.422, "c": 5.719}, "sites": [["Ge", "8h", 0.0594, 0.299, 0], ["Se", "8h", 0.2066, 0.5623, 0]], "relaxed_in": "r²SCAN+rVV10", "starting_structure": "a calculated one from the Alexandria database"}, "ground_state": {"method": "r²SCAN+rVV10", "program": "our DFT code", "energy_above_hull_meV_per_atom": 120, "magnetic_order": "none"}, "notes_on_the_results": {"notes": ["The remaining notes are on the crystal's structure and ground state.", "The crystal lies 120 meV per atom above another structure of this formula, one from Alexandria in space group R-3m, whose strongest bonds, judged by their lengths, form layers.", "Another structure of this formula, a measured one (COD 1528768) in space group Pnma, whose strongest bonds, judged by their lengths, form layers, lies 91 meV per atom below the crystal.", "At its size, the gap in r²SCAN+rVV10 is typically 20 to 40% too narrow, by our tests, and can be under half the real one."]}, "run_times": {"this_property": ["Our DFT code, r²SCAN+rVV10 single point with Bader charges (8 atoms, 256 k-points): 15 s on 4 vCPUs (AMD EPYC)."]}}